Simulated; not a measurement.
{"formula": "K3Tl3SnBr8", "space_group": "R-3m", "property": "effective masses", "method": {"name": "r²SCAN+rVV10 without spin–orbit coupling or phonons, as the bare bands' conductivity masses, averaged over each edge's carriers at 300 K", "program": "The DFT code and BoltzTraP2 26.3.1"}, "notes": ["A carrier's mass is the harmonic mean over directions.", "The distance to the next band is the least at one k-point, among the states within 0.1 eV of the edge.", "Spin–orbit coupling on its heavy atoms can change the masses markedly.", "Coordinates of k are in the reciprocal axes of the conventional cell.", "The remaining notes are on the crystal's structure and ground state.", "Without spin–orbit coupling, the gap in r²SCAN+rVV10 of a halide of Tl or Pb is typically about 10% too narrow.", "With spin–orbit coupling a gap in r²SCAN+rVV10 is usually too narrow, so it needn't be nearer the real one than the gap without."], "caution": "Some of these results are doubtful; see the notes after them.", "structure": {"cell": {"a": 9.262, "c": 22.716}, "sites": [["K", "9d", 0.5, 0, 0.5], ["Tl", "9e", 0.5, 0, 0], ["Sn", "3b", 0, 0, 0.5], ["Br", "6c", 0, 0, 0.2476], ["Br", "18h", 0.1544, 0.8456, 0.5748]], "relaxed_in": "r²SCAN+rVV10", "starting_structure": "a calculated one from the Alexandria database"}, "values": {"electron_mass_mₑ": 0.67, "electron_masses_by_direction_mₑ": {"in the ab plane": 0.84, "along c": 0.48}, "electron_density_of_states_mass_mₑ": 1.6, "effective_density_of_conduction_states_at_300_K_per_cm3": 4.9e+19, "conduction_bottom_at": "zone-boundary point k = (0.5, 0, 0.5)", "distance_to_the_next_conduction_band_eV": 0.25, "hole_mass_mₑ": 4.9, "hole_masses_by_direction_mₑ": {"in the ab plane": 4.0, "along c": 8.9}, "hole_density_of_states_mass_mₑ": 10, "effective_density_of_valence_states_at_300_K_per_cm3": 8.5e+20, "valence_top_at": "near k = (0.19, 0.43, 0.83)", "distance_to_the_next_valence_band_eV": 0.37}, "ground_state": {"method": "r²SCAN+rVV10", "program": "dft", "energy_above_hull_meV_per_atom": 36, "magnetic_order": "none"}, "notes_on_the_results": {"notes": ["HSE06 puts the valence top at zone-boundary point k = (0, 0.5, 1), so the holes' masses may differ from these."], "on_the_method": {"known_error": "We have no test on bands as narrow as its holes', whose masses depend strongly on the functional, and whose real carriers often hop as small polarons."}}, "run_times": {"this_property": ["r²SCAN+rVV10 single point with band energies, 6 runs (15 atoms, 16 k-points): from 12 s (bands at 16 k-points) to 45 s (bands at 320 k-points) on 16 vCPUs, summing to 2.6 min.", "r²SCAN+rVV10 single point with band energies (15 atoms, 16 k-points, bands at 1 k-point): 11 s on 4 vCPUs (Intel Xeon).", "BoltzTraP2, band interpolation and Boltzmann transport (15 atoms, 5 bands, 381 irreducible k-points): 5 s on 4 vCPUs (AMD EPYC).", "Together these used 43 vCPU-minutes."]}}